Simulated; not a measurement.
{"formula": "YMgSb2", "space_group": "P4/nmm", "property": "electric field gradients and quadrupole couplings", "method": {"name": "r²SCAN+rVV10", "program": "dft", "known_error": "In our tests on 74 crystals, none a known magnet or with a U, 83 quadrupole couplings lay typically 10% from the measured ones, but small ones can be far off, and in four salts with nearly degenerate d orbitals Fe's Mössbauer splittings were mostly 1.6 to 3 times too large."}, "notes": ["The gradients are for atoms at rest. Vzz is the tensor's principal value of largest size. A coupling is the size of eQVzz/h, for the isotope's tabulated quadrupole moment Q (Stone, IAEA, INDC(NDS)-0833, 2021). A site's number counts its element's sites in the structure's order.", "Spin–orbit coupling is left out, which can move the gradients at and beside Sb. In our tests it moved some heavy elements' by next to nothing, and Bi's in Bi₂Se₃ by over half.", "The gradients are those of the magnetic state, whose order, uneven filling of the orbitals or slight distortion can give a site a gradient or an asymmetry that the structure's symmetry forbids. Where it makes a site's atoms differ, the largest is given. An NQR line leaves out the hyperfine field of that order, which would split it."], "caution": "Some of these results are doubtful; see the notes after them.", "structure": {"origin_choice": 2, "cell": {"a": 4.342, "c": 10.851}, "sites": [["Y", "2c", 0.25, 0.25, 0.2846], ["Mg", "2a", 0.75, 0.25, 0], ["Sb", "2b", 0.75, 0.25, 0.5], ["Sb", "2c", 0.25, 0.25, 0.8201]], "relaxed_in": "r²SCAN+rVV10", "starting_structure": "a calculated one from the Alexandria database"}, "values": {"sites": {"Y": {"Vzz_1e21_V_per_m2": -1.93, "asymmetry": 0.0}, "Mg": {"Vzz_1e21_V_per_m2": -0.04, "asymmetry": 0.0, "isotope": "25Mg", "quadrupole_coupling_size_MHz": 0.216, "highest_NQR_line_MHz": 0.065}, "Sb1": {"Vzz_1e21_V_per_m2": -31.7, "asymmetry": 0.0, "Vzz_axis": "along c", "isotope": "121Sb", "quadrupole_coupling_size_MHz": 416, "highest_NQR_line_MHz": 125}, "Sb2": {"Vzz_1e21_V_per_m2": 4.57, "asymmetry": 0.0, "Vzz_axis": "along c", "isotope": "121Sb", "quadrupole_coupling_size_MHz": 60.0, "highest_NQR_line_MHz": 18.0}}}, "ground_state": {"method": "r²SCAN+rVV10", "program": "dft", "energy_above_hull_meV_per_atom": 122, "magnetic_order": "antiferromagnetic"}, "notes_on_the_results": {"notes": ["By Löwdin's projections, Sb1's p orbital along the axis of Vzz holds 1.39 electrons, and the two across it 1.04 each on average; Sb2's p orbital along the axis of Vzz holds 1.45 electrons, and the two across it 1.45 each on average. These counts move charge from anions to cations, so they compare only between sites with like neighbours, and to about 0.03 electron. In our tests such counts followed large changes of a gradient, but not always those of about 10%.", "At Y and Mg, a coarser mesh of k-points may change the gradient by up to a quarter, or by 0.04 × 10²¹ V/m² where it is small.", "The remaining notes are on the crystal's structure and ground state.", "Each spin is spread over several atoms or lies between them. The spin density's absolute value adds up to 0.52 μB per formula unit, and the moments within atomic spheres, without their signs, to 0.18. The state that counts as parallel spins has a net moment of 0.49 μB per formula unit. DFT often gives a metal weak moments that the real one lacks, so this one's may not be real."]}, "run_times": {"this_property": ["r²SCAN+rVV10 single point with electric field gradients, 2 runs (16 atoms, spin-polarised): 3.2 min (256 k-points) and 3.5 min (484 k-points) on 4 vCPUs (Intel Xeon).", "r²SCAN+rVV10 single point (16 atoms, 256 k-points, spin-polarised): 4.2 min on 4 vCPUs (Intel Xeon).", "Together these used 44 vCPU-minutes."]}}